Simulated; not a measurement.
{"formula": "CsGe3TaO9", "space_group": "P-6c2", "property": "relaxed structure and formation energy", "method": {"name": "r²SCAN", "program": "dft", "known_error": "On oxides and halides in our tests, it missed measured formation enthalpies by 0.07 eV per atom and volumes by 1% on average. Its competing phases and elements may have used any of our builds. Put on one zero, their energies agreed within 0.13 meV per atom in nine of ten, but about one magnetic run in fifty ended in another state."}, "notes": ["A learned potential took the relaxation's first steps, and DFT finished it. No distortion of lower symmetry was looked for, except any that an order of spins or orbitals brings, so the crystal may be unstable against one.", "The values with spin–orbit coupling rest on a further run, with no atom moved. All the others leave it out.", "The hull is built from a list of measured and predicted phases of these elements, in the same method. Most of those were relaxed by a learned potential and then loosely by DFT, which in a few left the potential's cell as it was.", "In our tests the cohesive energies of 22 transition metals missed by 0.4 eV per atom on average, and a compound carries its elements' errors in proportion.", "A label such as O1 counts that element's sites, in the structure's order.", "The formation energy is relative to bcc Cs, diamond Ge, bcc Ta and O₂ molecules.", "Our list of phases has no other structure of this formula, so none was compared.", "In a wide-gap oxide of Ti, V, Nb, Ta, Mo or W, the gap in r²SCAN is typically 0 to 15% below the measured edge of absorption, by our tests."], "structure": {"cell": {"a": 7.182, "c": 10.179}, "sites": [["Cs", "2a", 0, 0, 0], ["Ge", "6k", 0.4611, 0.0458, 0.25], ["Ta", "2c", "1/3", "2/3", 0], ["O", "6k", 0.406, 0.2596, 0.25], ["O", "12l", 0.1051, 0.4447, 0.111]], "relaxed_in": "r²SCAN", "before_relaxation": {"source": "a guess, made by putting other elements into another crystal's structure, and relaxing or resizing it with learned potentials", "space_group": "P-6c2", "cell": {"a": 7.178, "c": 10.192}, "sites": [["Cs", "2a", 0, 0, 0], ["Ge", "6k", 0.4607, 0.0453, 0.25], ["Ta", "2c", "1/3", "2/3", 0], ["O", "6k", 0.4058, 0.2597, 0.25], ["O", "12l", 0.1055, 0.4446, 0.1112]]}}, "values": {"formation_energy_eV_per_atom": -2.218, "energy_above_hull_meV_per_atom": 0, "cohesive_energy_eV_per_atom": 5.49, "band_gap_eV": 4.31, "gap_is_direct": false, "least_direct_gap_eV": 4.4, "density_g_per_cm3": 4.94, "volume_Å3_per_atom": 16.24, "magnetic_order": "none", "formation_energy_with_spin_orbit_eV_per_atom": -2.217, "band_gap_with_spin_orbit_eV": 4.3, "least_direct_gap_with_spin_orbit_eV": 4.39, "dimensions_of_bonding": 3, "is_polar": false, "nearest_neighbours_Å": {"Ge–O": 1.73, "Ta–O": 1.97, "Cs–O": 3.1}, "neighbours": {"Cs": "12 O (6 at 3.10 and 6 at 3.61 Å)", "Ge": "4 O (2 at 1.73, 1 at 1.76 and 1 at 1.77 Å) [GeO₄ tetrahedron]", "Ta": "6 O at 1.97 Å [TaO₆ octahedron]", "O1": "2 Ge at 1.76 and 1.77 Å (130° apart) and 2 Cs at 3.61 Å", "O2": "1 Ge at 1.73 Å, 1 Ta at 1.97 Å (Ge–O–Ta 142°) and 1 Cs at 3.10 Å"}, "shortest_distances_of_other_pairs_Å": {"Ge–Ge": 3.19, "Ge–Ta": 3.5}, "lowest_mixture_of_other_formulas": [{"formula": "CsGeTaO5", "space_group": "Pna2_1", "share_of_atoms": 0.571, "formation_energy_eV_per_atom": -2.518, "structure_is_by_analogy": true}, {"formula": "GeO2", "space_group": "P4_2/mnm", "share_of_atoms": 0.429, "formation_energy_eV_per_atom": -1.818, "structure_is_from": "the Materials Project"}], "energy_above_that_mixture_meV_per_atom": 0}, "notes_on_the_results": {"notes": ["Through its 4 O, Ge shares corners with 2 Ge (Ge–O–Ge 130°) and 2 Ta. Through its 6 O, Ta shares corners with 6 Ge. That count leaves out Cs.", "The relaxed crystal is itself among the listed phases, one built by analogy with a form of RbGe₃TaO₉.", "No moments survive from a start with parallel spins.", "The band gap is indirect, from M to Γ. The least direct gap lies at Γ."]}, "run_times": {"relaxation_and_ground_state": ["The learned potential PET-MAD, first guess at the structure, which DFT may not use (28 atoms): 14 s on 4 vCPUs (AMD EPYC).", "r²SCAN single point, 3 runs (28 atoms): from 13 s (18 k-points) to 84 s (108 k-points) on 4 vCPUs (Intel Xeon), summing to 2.4 min.", "r²SCAN relaxation (28 atoms, 48 k-points, 4 steps): 5 s on 16 vCPUs (AMD EPYC).", "r²SCAN single point with band energies (28 atoms, 48 k-points, bands at 22 k-points): 32 s on 16 vCPUs (Intel Xeon).", "r²SCAN single point with band energies (28 atoms, 48 k-points, bands at 8 k-points): 51 s on 4 vCPUs (Intel Xeon).", "r²SCAN+SOC single point with band energies (28 atoms, 18 k-points, bands at 8 k-points): 44 s on 16 vCPUs (Intel Xeon).", "Together these used 35 vCPU-minutes."]}}